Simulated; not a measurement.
{"formula": "Zr2CoPd", "space_group": "C2/m", "property": "relaxed structure and formation energy", "method": {"name": "r²SCAN", "program": "dft", "known_error": "On magnetic metals in our tests, it missed measured formation enthalpies by 0.08 eV per atom and volumes by 2% on average. Its competing phases and elements may have used one too. Put on one zero, their energies agreed within 0.13 meV per atom in nine of ten, but about one magnetic run in fifty ended in another state."}, "notes": ["A learned potential took the relaxation's first steps, and DFT finished it. No distortion of lower symmetry was looked for, except any that an order of spins or orbitals brings, so the crystal may be unstable against one.", "The hull is built from a list of measured and predicted phases of these elements, in the same method. Most of those were relaxed by a learned potential and then loosely by DFT, which in a few left the potential's cell as it was.", "In our tests the cohesive energies of 22 transition metals missed by 0.4 eV per atom on average, and a compound carries its elements' errors in proportion.", "The states at the Fermi level are averaged over about 0.1 eV.", "A label such as Zr1 counts that element's sites, in the structure's order.", "The formation energy is relative to ω-Zr (lower in r²SCAN than its usual form), ferromagnetic fcc Co (lower in r²SCAN than its usual form) and fcc Pd (ferromagnetic in r²SCAN, unlike the real metal; the moments lower that metal by about 10 meV per Pd atom).", "r²SCAN puts the magnetic metals Cr, Fe and Co too low in energy beside many of their compounds, so one that has been made can seem unstable, most of all where that element is among its competing phases. In our tests, the formation energies of CoSb, Co₂P, Zr₂Co, HfCo₂, FeGe, FeSi and Cr₃Si lay about 0.1 to 0.2 eV per atom above measured ones, but those of Pt's alloys with Cr or Fe (CrPt₃, FePt, FePt₃ and Fe₃Pt) lay about as far below.", "r²SCAN can give a metal moments that are too large, or that the real one lacks, and can choose the wrong order."], "values": {"formation_energy_eV_per_atom": -0.495, "energy_above_hull_meV_per_atom": 4, "cohesive_energy_eV_per_atom": 5.55, "band_gap_eV": 0.0, "states_at_fermi_level_per_eV_per_atom": 0.51, "unenhanced_sommerfeld_coefficient_mJ_per_K2_per_mol_of_atoms": 1.21, "density_g_per_cm3": 8.21, "volume_Å3_per_atom": 17.59, "magnetic_order": "antiferromagnetic", "kind_of_order_is_decided_in_this_method": true, "net_moment_μB_per_formula_unit": 0.0, "dimensions_of_bonding": 3, "is_polar": false, "nearest_neighbours_Å": {"Zr–Co": 2.62, "Zr–Pd": 2.81}, "neighbours": {"Zr1": "4 Co (2 at 2.62 and 2 at 2.76 Å), 3 Pd at 2.81 Å and 6 Zr at 3.22 to 3.53 Å", "Zr2": "3 Co (2 at 2.65 and 1 at 2.69 Å), 4 Pd (2 at 2.88 and 2 at 2.90 Å) and 7 Zr at 3.22 to 3.53 Å", "Co": "7 Zr at 2.62 to 2.76 Å, 1 Co at 2.75 Å and 1 Pd at 2.82 Å", "Pd": "7 Zr (3 at 2.81, 2 at 2.88 and 2 at 2.90 Å), 1 Co at 2.82 Å and 3 Pd (1 at 2.84 and 2 at 3.22 Å)"}, "lowest_mixture_of_other_formulas": [{"formula": "ZrCo", "space_group": "Pm-3m", "share_of_atoms": 0.5, "formation_energy_eV_per_atom": -0.318, "structure_is_from": "the Materials Project"}, {"formula": "ZrPd", "space_group": "Cmcm", "share_of_atoms": 0.5, "formation_energy_eV_per_atom": -0.68, "structure_is_from": "the Materials Project"}], "energy_above_that_mixture_meV_per_atom": 4}, "structure": {"cell": {"a": 13.149, "b": 3.216, "c": 8.653, "beta": 129.73}, "sites": [["Zr", "4i", 0.1337, 0, 0.2418], ["Zr", "4i", 0.1466, 0, 0.787], ["Co", "4i", 0.4122, 0, 0.0361], ["Pd", "4i", 0.4105, 0, 0.5395]], "relaxed_in": "r²SCAN", "before_relaxation": {"source": "a guess, made by putting other elements into another crystal's structure, and relaxing or resizing it with learned potentials", "space_group": "C2/m", "cell": {"a": 12.999, "b": 3.279, "c": 8.511, "beta": 129.15}, "sites": [["Zr", "4i", 0.1335, 0, 0.2375], ["Zr", "4i", 0.1441, 0, 0.7871], ["Co", "4i", 0.412, 0, 0.0348], ["Pd", "4i", 0.4094, 0, 0.539]]}}, "notes_on_the_results": {"notes": ["Learned potentials relaxed some other structures of this formula and put them higher, and DFT didn't calculate them. The nearest is in space group Amm2, and is estimated to lie about 65 meV per atom higher.", "The relaxed crystal is itself among the listed phases, one built by analogy with a form of Hf₂CoPd."]}, "run_times": {"relaxation_and_ground_state": ["The learned potential PET-OMat, first guess at the structure, which DFT may not use (8 atoms): 9 s on 4 vCPUs (AMD EPYC).", "r²SCAN single point, 3 runs (8 atoms): from 19 s (81 k-points, spin-polarised) to 24 s (320 k-points, light settings) on 4 vCPUs (AMD EPYC), summing to 67 s.", "r²SCAN single point, 24 runs: from 12 s (8 atoms, 324 k-points, spin-polarised, light settings) to 63 s (16 atoms, 324 k-points, spin-polarised) on 16 vCPUs (AMD EPYC), summing to 10 min.", "r²SCAN relaxation, 6 runs: from 23 s (8 atoms, 288 k-points, 8 steps) to 55 s (8 atoms, 288 k-points, spin-polarised, 7 steps) on 16 vCPUs (AMD EPYC), summing to 3.7 min.", "r²SCAN single point, 2 runs (16 atoms, 200 k-points, spin-polarised, light settings): 1.9 to 5.5 min each on 16 vCPUs (AMD EPYC).", "r²SCAN single point with band energies (8 atoms, 648 k-points, bands at 414 k-points, spin-polarised): 69 s on 16 vCPUs (AMD EPYC).", "Together these used 6.1 vCPU-hours."]}}